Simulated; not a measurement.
{"step": "HCOOH* + Cl* → HCOO* + HCl*", "face": "Cu(111)", "about": "Part of a network of reactions for the thermal atomic layer deposition of Cu on itself. The slab was cut from the crystal at rev-vdW-DF2's lattice (a = 3.608 Å), and is 6.2 Å thick, with its lowest 50% of atoms held. In rev-vdW-DF2's tests of this slab with Cl, CO and an adatom, a finer k-mesh than the energies' moved an energy of adsorption by up to 0.02 eV (1.4%), a wider cell (where the site was the same) by 0.03 eV (2.2%), and more held layers by 0.04 eV (3.0%), where the percentages are of those energies' mean size.", "method": "Plane-wave PAW DFT in our DFT code. rev-vdW-DF2 made the structures and vibrations, from starts that learned potentials proposed, and r²SCAN+rVV10, optB88-vdW and RPBE are single points on those structures. optB88-vdW is close kin to rev-vdW-DF2, so their agreement shows little, and RPBE has no dispersion, so it binds large fragments too weakly. A star marks what is adsorbed. Each fragment is alone in its cell on a clean face, where a film that grows is crowded and rough. Energies are electronic, with no zero-point energy unless they say so. The slab is Cu64, with its lowest 32 atoms held, in a cell of 0.90 nm² by 22.5 Å, with a dipole correction. Its k-mesh is 2×2 shifted for structures and 4×4 shifted for energies, which are extrapolated from a Gaussian smearing of 0.2 eV. Each energy had a search for lower electronic states. rev-vdW-DF2's also tested for a magnet, and the other methods have spin only where it found one. Wavenumbers are with the slab held still, so by the reduced mass the stretch of a bond to one of its atoms is too low, by up to about half where that atom is much the lighter. Reactants and products are each at their lowest found, and apart, from runs that aren't among those timed here. Atoms count as bonded within 1.22 times the sum of their covalent radii plus 0.1 Å, and hollows of different stacking aren't told apart.", "search": "The learned potential PET-MAD began 18 scans and 40 guesses with the bonds half made, and refined the lowest, which it also tried at 24 other places. Another learned potential climbed from 32 copies of the lowest tops. DFT tried 2 of the lowest paths, and a lower one may exist. Moves between sites and conformers are taken to be faster than the step. One calculator jumped between all these structures, which is the likely cause of any warning on its trajectory's energy.", "known_errors": ["Against 15 barriers of small molecules on Ru, Rh, Ir and NiAl, derived from measurements (three are those of functionals that match molecular beams, one of them RPBE), the mean absolute error was 0.41 eV (46% of the mean size) in rev-vdW-DF2, 0.50 (55%) in r²SCAN+rVV10, 0.35 (39%) in optB88-vdW and 0.16 (18%) in RPBE. On average rev-vdW-DF2 put the 7 from the gas 0.56 eV (77%) too low, the 5 splittings on the surface 0.29 eV (31%) too low and the 3 recombinations 0.28 eV (22%) too high. In rev-vdW-DF2, 29 differences between them of over 0.2 eV (0.87 on average) were 58% off, and 86% had the right sign. So rev-vdW-DF2 missed our pass mark (0.2 eV and 25%, with differences under 50% off and 85% right in sign). RPBE met it. Trends between faces are barely tested. No measured case had a halogen, a precursor or a large ligand, or was on Mo or a silicide.", "A random 162 steps were searched again on PET-MAD alone, about three times as hard and from another seed. In rev-vdW-DF2 its top was over 0.1 eV lower (about 14% of a typical barrier) in 24, and that much higher in 11. Only 10 of the lower ones were converged saddles that lead to the products, and those were at most 0.5 eV lower.", "As a test of the program alone, VASP made r²SCAN+rVV10 single points on the same structures for 1099 steps of smaller fragments without spin. Its barriers differed from our DFT code's by a mean 0.004 eV (0.6% of their mean size), and by at most 0.03."], "outcome": "The top is a saddle that was converged on DFT's forces, with a negative curvature along its mode. DFT relaxations from its two sides gave the structures before and after it. Those could stop at 0.05 eV/Å, so either may be a shelf and no true minimum.", "top_above_the_reactants_eV": {"rev-vdW-DF2": 0.71, "r²SCAN+rVV10": 0.84, "optB88-vdW": 0.63, "RPBE": 0.6, "range": "0.24 eV, 35% of their mean size (0.21 eV without RPBE)"}, "reaction_energy_eV": {"rev-vdW-DF2": 0.76, "r²SCAN+rVV10": 0.89, "optB88-vdW": 0.7, "RPBE": 0.6, "range": "0.29 eV, 39% of their mean size (0.19 eV without RPBE)", "signs": "agree"}, "rates": {"about": "By transition-state theory, at kT/h over the highest in free energy of the top and the two sides, with no tunnelling, diffusion or count of equivalent paths. Where two fragments meet, a constant is per site, and is to be multiplied by both coverages. The adsorbate's atoms vibrate harmonically on a rigid slab, with imaginary modes and those under 50 cm⁻¹ raised to that, which understates the entropy of what is loosely bound.", "°C": [200, 300, 400], "forward": {"rev-vdW-DF2_zero_point_change_to_the_top_eV": -0.1, "rev-vdW-DF2_prefactor_over_the_top_at_300_°C_per_s": "5.9e+12", "log10_rate_constant_per_s": {"rev-vdW-DF2": [6.2, 7.4, 8.3], "r²SCAN+rVV10": [4.8, 6.3, 7.3], "optB88-vdW": [7.0, 8.1, 8.8], "RPBE": [7.4, 8.4, 9.1], "range": [2.6, 2.1, 1.8], "range_without_RPBE": [2.2, 1.8, 1.5]}}, "backward": {"rev-vdW-DF2_zero_point_change_to_the_top_eV": 0.03, "rev-vdW-DF2_prefactor_over_the_top_at_300_°C_per_s": "6.5e+11", "log10_rate_constant_per_s": {"rev-vdW-DF2": [12.1, 12.0, 12.0], "r²SCAN+rVV10": [12.1, 12.0, 12.0], "optB88-vdW": [12.3, 12.2, 12.1], "RPBE": [11.5, 11.6, 11.6], "range": [0.8, 0.6, 0.5], "range_without_RPBE": [0.2, 0.2, 0.1]}}}, "in_rev-vdW-DF2": {"apart": {"HCOOH*": "O to 1 Cu", "Cl*": "Cl to 3 Cu", "HCl*": "no bond to the slab", "HCOO*": "O to 1 Cu (×2)"}, "along_the_path": {"before": {"eV_against_the_top_on_the_structures_mesh": -0.47, "parting_O4–H5_Å": 1.03, "forming_H5–Cl6_Å": 1.92, "bonded": "O to 1 Cu; Cl to 1 Cu"}, "top": {"eV_against_the_top_on_the_structures_mesh": 0.0, "parting_O4–H5_Å": 3.13, "forming_H5–Cl6_Å": 1.3, "bonded": "O to 1 Cu (×2)"}, "after": {"eV_against_the_top_on_the_structures_mesh": -0.02, "parting_O4–H5_Å": 3.78, "forming_H5–Cl6_Å": 1.3, "bonded": "O to 1 Cu (×2)"}}, "at_the_top": {"bonds_to_the_slab_Å": {"O1–Cu(s)": [2.01], "O4–Cu(s)": [2.01]}, "own_bonds_Å": {"O1–C2": 1.26, "C2–H3": 1.11, "C2–O4": 1.27, "H5–Cl6": 1.3}, "bader_charge_e": -0.64, "bader_charges_e": {"O1": -1.14, "C2": 1.58, "H3": 0.07, "O4": -1.15, "H5": 0.29, "Cl6": -0.28}, "work_function_eV": {"clean": 5.02, "with_it": 4.79}, "d_band_centre_of_the_bonded_atoms_when_clean_eV": -2.44, "largest_move_of_a_slab_atom_Å": 0.11, "wavenumbers_cm-1": "36i 20 58 63 93 95 195 245 279 289 290 745 979 1305 1322 1506 2771 2914", "structure_Å": "O1 0.00 0.00 2.11; C2 -0.57 -0.98 2.67; H3 -0.57 -0.98 3.78; O4 -1.14 -1.97 2.11; H5 -2.65 -4.60 2.88; Cl6 -3.28 -5.72 3.08; Cu(s) 0.10 0.16 0.11; Cu(s) -1.20 -2.09 0.11"}}, "notes": ["In rev-vdW-DF2, r²SCAN+rVV10, optB88-vdW the top lies below the reactants or the products, so the barrier is only the rise to the higher of those."], "run_times": ["a search for a fragment's poses with the learned potential PET-MAD (69 atoms): 529 s on 16 vCPUs (AMD EPYC).", "a search for a step's saddles with the learned potential PET-MAD (70 atoms): 1,317 s on 16 vCPUs (Intel Xeon).", "rev-vdW-DF2 search for a saddle and its ends in our DFT code, with the learned potential PET-MAD choosing the steps, 2 runs (70 atoms): 1,226 to 1,457 s each on 16 vCPUs (Intel Xeon).", "rev-vdW-DF2 relaxation of a slab in our DFT code (64 atoms): 33 s on 16 vCPUs (AMD EPYC).", "rev-vdW-DF2 single point on a slab in our DFT code, with a search for lower electronic states, 3 runs (64 to 70 atoms): 61 to 436 s each on 16 vCPUs (AMD EPYC, Intel Xeon).", "r²SCAN+rVV10 single point on a slab in our DFT code, with a search for lower electronic states, 2 runs (64 to 70 atoms): 156 to 299 s each on 16 vCPUs (AMD EPYC).", "optB88-vdW single point on a slab in our DFT code, with a search for lower electronic states, 2 runs (64 to 70 atoms): 51 to 77 s each on 16 vCPUs (AMD EPYC, Intel Xeon).", "RPBE single point on a slab in our DFT code, with a search for lower electronic states, 2 runs (64 to 70 atoms): 42 to 100 s each on 16 vCPUs (AMD EPYC).", "searches for saddles and their ends with a learned potential, and not DFT (70 atoms): 11 s on one shared H100.", "rev-vdW-DF2 force constants of an adsorbate by finite differences in our DFT code (70 atoms): 985 s on 16 vCPUs (Intel Xeon)."]}